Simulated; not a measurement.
{"formula": "CaAgPdF6", "space_group": "C2/c", "property": "electric field gradients and quadrupole couplings", "method": {"name": "r²SCAN", "program": "dft", "known_error": "In our tests on 74 crystals, none a known magnet or with a U, 83 quadrupole couplings lay typically 10% from the measured ones, but small ones can be far off, and in four salts with nearly degenerate d orbitals Fe's Mössbauer splittings were mostly 1.6 to 3 times too large."}, "notes": ["The gradients are for atoms at rest. Vzz is the tensor's principal value of largest size. A coupling is the size of eQVzz/h, for the isotope's tabulated quadrupole moment Q (Stone, IAEA, INDC(NDS)-0833, 2021). A site's number counts its element's sites in the structure's order.", "The gradients are those of the magnetic state, whose order, uneven filling of the orbitals or slight distortion can give a site a gradient or an asymmetry that the structure's symmetry forbids. Where it makes a site's atoms differ, the largest is given. An NQR line leaves out the hyperfine field of that order, which would split it.", "The remaining notes are on the crystal's structure and ground state.", "r²SCAN can choose the wrong magnetic order, or give one to a crystal that really has none."], "caution": "The crystal's structure or ground state is in some doubt; see the notes after the results.", "values": {"sites": {"Ag": {"Vzz_1e21_V_per_m2": -5.57, "asymmetry": 0.11}, "Ca": {"Vzz_1e21_V_per_m2": 3.04, "asymmetry": 0.25, "Vzz_axis": "at 66° to its shortest bond (to F)", "isotope": "43Ca", "quadrupole_coupling_size_MHz": 3.0, "highest_NQR_line_MHz": 0.639}, "Pd": {"Vzz_1e21_V_per_m2": null}, "F1": {"Vzz_1e21_V_per_m2": 16.1, "asymmetry": 0.25}, "F2": {"Vzz_1e21_V_per_m2": 15.9, "asymmetry": 0.26}, "F3": {"Vzz_1e21_V_per_m2": 9.33, "asymmetry": 0.55}}}, "structure": {"cell": {"a": 5.882, "b": 9.831, "c": 9.373, "beta": 90.02}, "sites": [["Ag", "4a", 0, 0, 0], ["Ca", "4e", 0, 0.3248, 0.25], ["Pd", "4e", 0, 0.6622, 0.25], ["F", "8f", 0.1434, 0.4852, 0.8631], ["F", "8f", 0.1534, 0.1926, 0.8618], ["F", "8f", 0.1824, 0.165, 0.3728]], "relaxed_in": "r²SCAN", "starting_structure": "a calculated one from the Alexandria database"}, "ground_state": {"method": "r²SCAN", "program": "dft", "energy_above_hull_meV_per_atom": 83, "magnetic_order": "antiferromagnetic", "kind_of_order_is_decided_in_this_method": false}, "notes_on_the_results": {"notes": ["In 10²¹ V/m², Vzz comes out as −15.2 (asymmetry 0.00) at Pd. That isn't given as a value, since it's what is left of large parts that cancel, on which our codes have disagreed.", "The remaining notes are on the crystal's structure and ground state.", "The crystal's relaxation began in space group P-31c with 18 atoms in the primitive cell, and didn't keep that symmetry.", "The magnetic order is undecided, since the states that were compared may fill their orbitals differently.", "Against the structure on which the magnetic orders were first compared, the lowest one's relaxation strains the crystal by up to 2.7% and shifts atoms by up to 0.14 Å.", "Without a U, the gap in r²SCAN of a compound with moments on an open d shell can be several times too narrow."]}, "run_times": {"this_property": ["r²SCAN single point with electric field gradients (36 atoms, 192 k-points, spin-polarised): 2.9 min on 16 vCPUs (AMD EPYC)."]}}